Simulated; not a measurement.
{"formula": "Ca2BeN2", "space_group": "I4/mmm", "property": "orbital make-up of the electronic states", "method": {"name": "r²SCAN, with Löwdin's projections of the states", "program": "our DFT code", "known_error": "In our tests on 61 crystals, our DFT code and VASP agreed within 0.05 eV on a centre and 1 point on a share nine times in ten, but another choice of orbitals often changes a share by 10 to 60% of itself, and typically moves a centre by 0.1 eV, or by 0.3 for an early metal's d and 0.7 for a metal's p."}, "notes": ["Our DFT code projects the states on free atoms' orbitals, made orthogonal by Löwdin's method, and our own script averages over energy, so counts and shares are approximate.", "A shell's centre is the mean energy of the middle 80% of its filled states, over all its element's atoms, and its marks are the means around their 10% and 90% points. Its count includes its share of the bonds, so a formally empty shell has one too.", "What a shell has below the lowest energy that is counted, as in the 2s bands of N, O and F, is left out, so its count can be short.", "Energies are from the valence-band top, and states are counted down to −12 eV. A shell may have gaps between its marks, so its centre is a mean and needn't be a level. Weight in a distant band can pull a mark far out, and the centre too.", "The shares of the highest filled and the lowest empty state are means over any states that are degenerate with them. Those within 0.3 eV can differ, since a flatter band nearby can outweigh that state.", "The empty d shell of Ca is projected on for the shares, and not for the counts.", "The d shell of Ca is wide enough to take in part of the neighbours' states, so its weight in the filled states can be too high.", "The remaining notes are on the crystal's structure and ground state.", "The gap in r²SCAN is typically 20 to 30% too narrow, by our tests."], "caution": "Some of these results are doubtful; see the notes after them.", "values": {"filled_shells": {"N 2p": {"electrons_per_atom": 4.6, "centre_eV": -1.85, "lower_mark_eV": -3.1, "upper_mark_eV": -0.7}}, "shares_within_0.3_eV_of_the_valence_band_top_percent": {"N 2p": 91, "Ca 3d": 6, "the rest": 3}, "shares_within_0.3_eV_of_the_conduction_band_bottom_percent": {"Ca 3d": 23, "N 2p": 12, "the rest": 66}, "shares_of_the_highest_filled_state_percent": {"N 2p": 94, "Ca 3d": 4, "the rest": 2}, "shares_of_the_lowest_empty_state_percent": {"Ca 3d": 20, "N 2p": 7, "the rest": 73}}, "structure": {"cell": {"a": 3.544, "c": 11.504}, "sites": [["Ca", "4e", 0, 0, 0.3442], ["Be", "2a", 0, 0, 0], ["N", "4e", 0, 0, 0.1334]], "relaxed_in": "r²SCAN", "starting_structure": "a calculated one, made by putting other elements into a structure from the Materials Project or the Crystallography Open Database and relaxing it with the learned potential PET-OMat"}, "ground_state": {"method": "r²SCAN", "program": "our DFT code", "energy_above_hull_meV_per_atom": 0, "magnetic_order": "none"}, "notes_on_the_results": {"notes": ["The rest of the states lies in shells that aren't named, such as most elements' outer s, or in no orbital, as between the atoms. At the conduction-band bottom it is so large that the named shells are a poor description. Most metals' empty p shells aren't projected on, so their neighbours' counts and shares take in part of that weight."]}, "run_times": {"this_property": ["Our DFT code, r²SCAN single point with density of states, 2 runs (5 atoms, 8×8×8 k-mesh, 16×16×16 k-mesh for the density of states): 15 to 16 s each on 4 vCPUs (Intel Xeon).", "Of these, the runs added for the analysis of the shells (methods run: r²SCAN) used 60 vCPU-seconds.", "Of these, the runs added for the analysis of the band edges (methods run: r²SCAN) used 64 vCPU-seconds.", "A calculation may also rest on runs that weren't added for it."]}}